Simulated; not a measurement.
{"series": "Added Cl atoms in amorphous In–Ga–Zn oxide (In:Ga:Zn = 10:1:1)", "what_changes": "the site", "about": "These values are gathered from the members' own records, and the series may have further members that aren't given here. A pair of members is compared in the methods that have both. The methods disagree on it if two put it in opposite orders, each by more than any stated margin, and it's otherwise too close to tell if one is within that margin. Signs are counted likewise. A percentage is null where the mean size is within the margin. Agreement between methods doesn't show that they're right.", "quantities": [{"quantity": "the formation energy at charge −1, in eV", "methods_and_checks": ["Plane-wave PAW DFT in our DFT code, in periodic amorphous cells of about 72 metal atoms that a learned potential quenched and r²SCAN relaxed. r²SCAN found the structures, and the hybrids are single points there. DD-PBE0 has 1/ε∞ of exact exchange, and HISS is a double range-separated hybrid. Each site is an O that was chosen at random, apart from its cell's others. \"HSE06, relaxed\" is no single point, but has each structure converged again in HSE06. At each charge DFT relaxed starting structures about the site. Where a first round of those gave a form of the wanted sort, with an even number of electrons, a learned potential proposed more. The lowest form of that sort was taken, which needn't be the lowest in the cell. Where hops were searched, it then settled, step by step, into any lower minimum that it reaches with its charge kept, either over less than 0.2 eV or, if that minimum is no hop away, by a way no higher than its lowest hop. The film wasn't annealed about it. Only the ion Cl⁻ was searched, between the film's atoms or in the place of an O that it pushes out. The first starts lay within about 3.5 Å of the chosen O, and were followed wherever they relaxed to. A formation energy has the Fermi level at the same method's conduction edge, counts Cl from ½Cl₂ at rest, and has Kumagai and Oba's correction for a charge's images. A site that has no such form, as one that traps nothing, has no value. At 30 sites of ten such defects in three compositions, r²SCAN's search was repeated with up to twice the starts and other random shakes. Of their 55 forms, 51 kept their energy within 0.05 eV. The other four differed by 0.3 to 0.5 eV (20 to 35% of r²SCAN's mean gap), two each way, so a search can miss a lower form. In cells four times as large, relaxed again in r²SCAN at the lower cutoff and with no new search, 55 formation energies moved by 0.13 eV, and 39 levels by 0.12 (root mean squares; both about 9% of that gap). Those of charged added O, of two holes and of two trapped electrons moved by up to 0.5. At the same structures, 16 r²SCAN levels differed in VASP by 0.04 eV, and 47 formation energies by 0.08 (root mean squares; 3 and 6% of that gap). No energy or level of this defect in an amorphous film was compared with a measurement, so those and their trends with composition are unchecked. In crystals, the enthalpies of making ZnCl₂, GaCl₃ and InCl₃ from their metals' oxides and Cl₂, with O₂ given off, were compared with measured ones, at 298 K and with r²SCAN's harmonic modes. HSE06's were 0.06 eV off for each Cl (a root mean square; 25% of these small enthalpies), within our bar of 0.2 eV, r²SCAN's 28%, DD-PBE0's 24% and HISS's 9%. HSE06's changes between metals were off by 12% of the measured changes, within our bar of 50%. None has dispersion, which would lower these open crystals, so errors may cancel there. HSE06's gap of amorphous InGaZnO₄ is 21% under measured ones, and DD-PBE0's and HISS's are 8 to 9% over."], "members": [{"member": "cell 1, site 141", "note": "Its own metals are InZn.", "r²SCAN": -1.53, "HSE06": -1.21, "DD-PBE0": -1.53, "HISS": -1.67, "HSE06, relaxed": -1.26}, {"member": "cell 2, site 77", "note": "Its own metals are In4.", "r²SCAN": 0.28, "HSE06": 0.38, "DD-PBE0": 0.06, "HISS": -0.34, "HSE06, relaxed": 0.35}, {"member": "cell 3, site 150", "note": "Its own metals are In3Ga.", "r²SCAN": -0.57, "HSE06": -0.36, "DD-PBE0": -0.68, "HISS": -0.96, "HSE06, relaxed": -0.37}, {"member": "cell 4, site 117", "note": "Its own metals are In3. A form of it settled lower while its hops were searched.", "r²SCAN": -0.76, "HSE06": -0.66, "DD-PBE0": -0.99, "HISS": -1.35, "HSE06, relaxed": -0.7}, {"member": "cell 5, site 176", "note": "Its own metals are In2.", "r²SCAN": -1.01, "HSE06": -0.88, "DD-PBE0": -1.21, "HISS": -1.59, "HSE06, relaxed": -0.92}, {"member": "cell 6, site 122", "note": "Its own metals are In2. Its defect led to a lower form of the cell.", "r²SCAN": -0.8, "HSE06": -0.6, "DD-PBE0": -0.93, "HISS": -1.21, "HSE06, relaxed": -0.65}, {"member": "cell 7, site 116", "note": "Its own metals are In2. Its defect led to a lower form of the cell.", "r²SCAN": -0.84, "HSE06": -0.67, "DD-PBE0": -1.0, "HISS": -1.27, "HSE06, relaxed": -0.69}], "agreement": {"margin": 0.05, "all methods": {"on_each_member's_sign": {"agree": 6, "disagree": 1}, "on_each_pair's_order": {"agree": 18, "disagree": 1, "too_close_to_tell": 2}}, "HSE06 against r²SCAN": {"on_each_member's_sign": {"agree": 7, "disagree": 0}, "on_each_pair's_order": {"agree": 18, "disagree": 0, "too_close_to_tell": 3}, "mean_difference": 0.176, "mean_absolute_difference_as_percent_of_the_mean_size": 21.2, "mean_absolute_difference_in_changes_between_members_as_percent_of_their_mean_size": 14.9}, "DD-PBE0 against r²SCAN": {"on_each_member's_sign": {"agree": 7, "disagree": 0}, "on_each_pair's_order": {"agree": 18, "disagree": 0, "too_close_to_tell": 3}, "mean_difference": -0.15, "mean_absolute_difference_as_percent_of_the_mean_size": 18.1, "mean_absolute_difference_in_changes_between_members_as_percent_of_their_mean_size": 15.3}, "HISS against r²SCAN": {"on_each_member's_sign": {"agree": 6, "disagree": 1}, "on_each_pair's_order": {"agree": 18, "disagree": 1, "too_close_to_tell": 2}, "mean_difference": -0.451, "mean_absolute_difference_as_percent_of_the_mean_size": 54.6, "mean_absolute_difference_in_changes_between_members_as_percent_of_their_mean_size": 31.5}, "HSE06, relaxed against r²SCAN": {"on_each_member's_sign": {"agree": 7, "disagree": 0}, "on_each_pair's_order": {"agree": 18, "disagree": 0, "too_close_to_tell": 3}, "mean_difference": 0.141, "mean_absolute_difference_as_percent_of_the_mean_size": 17.1, "mean_absolute_difference_in_changes_between_members_as_percent_of_their_mean_size": 14.9}}}, {"quantity": "the barrier of the lowest hop found at charge −1 (Cl moves to another place), in eV", "methods_and_checks": ["Plane-wave PAW DFT in our DFT code, in periodic amorphous cells of about 72 metal atoms that a learned potential quenched and r²SCAN relaxed. r²SCAN found the structures, and the hybrids are single points there. DD-PBE0 has 1/ε∞ of exact exchange, and HISS is a double range-separated hybrid. Each site is an O that was chosen at random, apart from its cell's others. \"HSE06, relaxed\" is no single point, but has each structure converged again in HSE06. At each charge DFT relaxed starting structures about the site. Where a first round of those gave a form of the wanted sort, with an even number of electrons, a learned potential proposed more. The lowest form of that sort was taken, which needn't be the lowest in the cell. Where hops were searched, it then settled, step by step, into any lower minimum that it reaches with its charge kept, either over less than 0.2 eV or, if that minimum is no hop away, by a way no higher than its lowest hop. The film wasn't annealed about it. Only the ion Cl⁻ was searched, between the film's atoms or in the place of an O that it pushes out. The first starts lay within about 3.5 Å of the chosen O, and were followed wherever they relaxed to. A hop moves the defect by over 1.5 Å, or changes which anions are bonded to each other. It keeps its charge all the way, and in r²SCAN has a barrier back of at least 0.15 eV. Ways on which the charge leaves for a band weren't aimed at, and don't count. A move of under 2.5 Å counts only if the ion both loses a metal and gains one. Changing places with an O was hardly searched. A hop may only cross the void that it's in, and leaving that can take several times as much, so the lowest doesn't show how mobile it is. A hop's barrier is r²SCAN's highest saddle over the start, with no zero-point energy or correction for images. Where it has several, those within 0.1 eV of that one were tested too, and some lower ones, as where its prefactor is large. Its rate adds the waiting time over any of them that lengthens the wait by a quarter or more in some method. An untested one may still be the slowest. A rate is along that one way, and counts no time in any minimum but the start. A hop's end may fall further. A single hop may be undone, so these aren't the activation energies of diffusion. A hop is a site's lowest of its sort in r²SCAN, even where the defect would sooner ionise. A site has no value where none of that sort was converged, and may have none where its search suggests a lower one, so those that have one needn't be typical. Nor has it one in a method in which the hop is shallow, with a filled level at its start or a counted saddle over the conduction edge or within 0.3 eV of it. Of a site's hops that end with the same sort of bonds among anions, only the lowest counts, and none does where a lower way was left unjoined. At 14 sites of seven such defects in two compositions, r²SCAN's search was repeated with about twice the starts and paths. Two, of F and Cl in an O's place, found lower starts and hadn't ended. Of the others' 14 lowest barriers, eight stayed within 0.05 eV, and six fell, by 3 to 23%, so a lower hop is often missed. Converged again in cells four times as large, in r²SCAN at the lower cutoff, 13 barriers moved by 0.06 eV (root mean square; 4% of their mean), and one of them by about 20%. Another, which moves 26 atoms, didn't converge there. At the same structures, 94 r²SCAN barriers, none of them O₂'s, differed in VASP by 0.05 eV (root mean square; 4% of their mean), and the oxide ion's by 9%. Against the RPA at the same structures, 131 barriers of F, Cl, N₂ and the oxide ion differed by 8% in r²SCAN, 4% in HSE06, 5% in DD-PBE0 and 14% in HISS (root mean squares, over their mean of 1.3 eV). These defects' prefactors weren't tested, and nor was the harmonic approximation. We know of no measured barrier or rate that is surely this defect's, so these values are unchecked."], "members": [{"member": "cell 1, site 141", "note": "Its own metals are InZn.", "r²SCAN": 1.9, "HSE06": 1.72, "DD-PBE0": 1.71, "HISS": 1.52, "HSE06, relaxed": 1.74}, {"member": "cell 2, site 77", "note": "Its own metals are In4.", "r²SCAN": 2.22, "HSE06": 2.28, "DD-PBE0": 2.29, "HISS": 2.52, "HSE06, relaxed": 2.28}, {"member": "cell 3, site 150", "note": "Its own metals are In3Ga.", "r²SCAN": 1.97, "HSE06": 1.96, "DD-PBE0": 1.95, "HISS": 2.01, "HSE06, relaxed": 1.92}, {"member": "cell 4, site 117", "note": "Its own metals are In3.", "r²SCAN": 2.05, "HSE06": 2.02, "DD-PBE0": 2.03, "HISS": 2.09, "HSE06, relaxed": 1.98}, {"member": "cell 5, site 176", "note": "Its own metals are In2.", "r²SCAN": 2.17, "HSE06": 2.15, "DD-PBE0": 2.15, "HISS": 2.23, "HSE06, relaxed": 2.14}, {"member": "cell 6, site 122", "note": "Its own metals are In2. Its defect led to a lower form of the cell.", "r²SCAN": 2.5, "HSE06": 2.54, "DD-PBE0": 2.54, "HISS": 2.6, "HSE06, relaxed": 2.52}, {"member": "cell 7, site 116", "note": "Its own metals are In2. Its defect led to a lower form of the cell.", "r²SCAN": 0.52, "HSE06": 0.53, "DD-PBE0": 0.54, "HISS": 0.57, "HSE06, relaxed": 0.56}], "agreement": {"margin": 0.05, "all methods": {"on_each_member's_sign": {"agree": 7, "disagree": 0}, "on_each_pair's_order": {"agree": 20, "disagree": 0, "too_close_to_tell": 1}}, "HSE06 against r²SCAN": {"on_each_member's_sign": {"agree": 7, "disagree": 0}, "on_each_pair's_order": {"agree": 20, "disagree": 0, "too_close_to_tell": 1}, "mean_difference": -0.0186, "mean_absolute_difference_as_percent_of_the_mean_size": 2.6, "mean_absolute_difference_in_changes_between_members_as_percent_of_their_mean_size": 13.1}, "DD-PBE0 against r²SCAN": {"on_each_member's_sign": {"agree": 7, "disagree": 0}, "on_each_pair's_order": {"agree": 20, "disagree": 0, "too_close_to_tell": 1}, "mean_difference": -0.0171, "mean_absolute_difference_as_percent_of_the_mean_size": 2.9, "mean_absolute_difference_in_changes_between_members_as_percent_of_their_mean_size": 13.9}, "HISS against r²SCAN": {"on_each_member's_sign": {"agree": 7, "disagree": 0}, "on_each_pair's_order": {"agree": 20, "disagree": 0, "too_close_to_tell": 1}, "mean_difference": 0.03, "mean_absolute_difference_as_percent_of_the_mean_size": 7.3, "mean_absolute_difference_in_changes_between_members_as_percent_of_their_mean_size": 32.2}, "HSE06, relaxed against r²SCAN": {"on_each_member's_sign": {"agree": 7, "disagree": 0}, "on_each_pair's_order": {"agree": 20, "disagree": 0, "too_close_to_tell": 1}, "mean_difference": -0.0271, "mean_absolute_difference_as_percent_of_the_mean_size": 3.2, "mean_absolute_difference_in_changes_between_members_as_percent_of_their_mean_size": 14.0}}}]}